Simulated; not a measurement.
{"series": "Fluorite oxides with 2 Sc on cation sites and 1 anion vacancy, in a cell of 32 formula units, as a (001) film at +2% strain", "what_changes": "the host", "about": "These values are gathered from the members' own records, and the series may have further members that aren't given here. A pair of members is compared in the methods that have both. The methods disagree on it if two put it in opposite orders, each by more than any stated margin, and it's otherwise too close to tell if one is within that margin. Signs are counted likewise. A percentage is null where the mean size is within the margin. Agreement between methods doesn't show that they're right.", "quantities": [{"quantity": "the monoclinic (P2₁/c) phase's energy over that of the polar phase in the film's named orientation, in meV per formula unit"}, {"quantity": "the best-oriented polar phase's energy over that of the polar phase in the film's named orientation, in meV per formula unit"}, {"quantity": "the polar phase's gap, in eV", "methods_and_checks": ["DFT, from structures that the learned potential PET-MAD proposed. Each semilocal functional has its own relaxations, and any other method is a single point on those of r²SCAN+rVV10. A film is a bulk cell, strained from its own composition's stress-free polar phase. The gap counts a defect's level. The nearest checks against measurements follow. The HSE06 gap, against a film of Hf0.5Zr0.5O2: 6% too high on 1 value (mark 10%). This met our marks."], "members": [{"member": "Hf0.5Zr0.5O2", "r²SCAN+rVV10": 3.85, "r²SCAN": 3.94, "PBEsol": 3.48, "LDA": 3.43}, {"member": "HfO2", "r²SCAN+rVV10": 3.9, "r²SCAN": 4.01, "PBEsol": 3.54, "LDA": 3.47}, {"member": "ZrO2", "r²SCAN+rVV10": 3.79, "r²SCAN": 3.87, "PBEsol": 3.41, "LDA": 3.36}], "agreement": {"margin": 0.03, "all methods": {"on_each_member's_sign": {"agree": 3, "disagree": 0}, "on_each_pair's_order": {"agree": 3, "disagree": 0}}, "r²SCAN against r²SCAN+rVV10": {"on_each_member's_sign": {"agree": 3, "disagree": 0}, "on_each_pair's_order": {"agree": 3, "disagree": 0}, "mean_difference": 0.0933, "mean_absolute_difference_as_percent_of_the_mean_size": 2.4, "mean_absolute_difference_in_changes_between_members_as_percent_of_their_mean_size": 27.3}, "PBEsol against r²SCAN+rVV10": {"on_each_member's_sign": {"agree": 3, "disagree": 0}, "on_each_pair's_order": {"agree": 3, "disagree": 0}, "mean_difference": -0.37, "mean_absolute_difference_as_percent_of_the_mean_size": 9.6, "mean_absolute_difference_in_changes_between_members_as_percent_of_their_mean_size": 18.2}, "LDA against r²SCAN+rVV10": {"on_each_member's_sign": {"agree": 3, "disagree": 0}, "on_each_pair's_order": {"agree": 3, "disagree": 0}, "mean_difference": -0.427, "mean_absolute_difference_as_percent_of_the_mean_size": 11.1, "mean_absolute_difference_in_changes_between_members_as_percent_of_their_mean_size": 9.1}}}, {"quantity": "the barrier to uniform reversal by the tetragonal structure, in meV per formula unit"}, {"quantity": "the barrier to uniform reversal across the cation planes, in meV per formula unit"}, {"quantity": "the barrier on the lowest free path found, in meV per formula unit"}, {"quantity": "the polarisation that reverses by the tetragonal structure, in μC/cm²", "methods_and_checks": ["DFT, from structures that the learned potential PET-MAD proposed. Each semilocal functional has its own relaxations, and any other method is a single point on those of r²SCAN+rVV10. A film is a bulk cell, strained from its own composition's stress-free polar phase. The nearest checks against measurements follow, for r²SCAN+rVV10. The polarisation by the tetragonal route, against spontaneous ones inferred from Y-doped HfO2 films: 12% off on 3 values (mark 20%). This met our marks. That polarisation, against √3 times the remanent one of (111) HfO2 films with Ce, Y or Zr: 2.1 times as large on 5 values (mark 20%); the changes are 46% off; 2 of 2 go the right way. This missed our marks. A remanent value counts only the part of a film that is polar and switches."], "members": [{"member": "Hf0.5Zr0.5O2", "r²SCAN+rVV10": 43.2, "r²SCAN": 40.6, "PBEsol": 43.9, "LDA": 47.1}, {"member": "HfO2", "r²SCAN+rVV10": 43.4, "r²SCAN": 41.1, "PBEsol": 44.1, "LDA": 47.5}, {"member": "ZrO2", "r²SCAN+rVV10": 42.3, "r²SCAN": 39.6, "PBEsol": 43.3, "LDA": 46.7}], "agreement": {"margin": 0.3, "all methods": {"on_each_member's_sign": {"agree": 3, "disagree": 0}, "on_each_pair's_order": {"agree": 2, "disagree": 0, "too_close_to_tell": 1}}, "r²SCAN against r²SCAN+rVV10": {"on_each_member's_sign": {"agree": 3, "disagree": 0}, "on_each_pair's_order": {"agree": 2, "disagree": 0, "too_close_to_tell": 1}, "mean_difference": -2.53, "mean_absolute_difference_as_percent_of_the_mean_size": 5.9, "mean_absolute_difference_in_changes_between_members_as_percent_of_their_mean_size": 36.4}, "PBEsol against r²SCAN+rVV10": {"on_each_member's_sign": {"agree": 3, "disagree": 0}, "on_each_pair's_order": {"agree": 2, "disagree": 0, "too_close_to_tell": 1}, "mean_difference": 0.8, "mean_absolute_difference_as_percent_of_the_mean_size": 1.9, "mean_absolute_difference_in_changes_between_members_as_percent_of_their_mean_size": 27.3}, "LDA against r²SCAN+rVV10": {"on_each_member's_sign": {"agree": 3, "disagree": 0}, "on_each_pair's_order": {"agree": 2, "disagree": 0, "too_close_to_tell": 1}, "mean_difference": 4.13, "mean_absolute_difference_as_percent_of_the_mean_size": 9.6, "mean_absolute_difference_in_changes_between_members_as_percent_of_their_mean_size": 45.5}}}, {"quantity": "the polarisation that reverses across the cation planes, in μC/cm²", "methods_and_checks": ["DFT, from structures that the learned potential PET-MAD proposed. Each semilocal functional has its own relaxations, and any other method is a single point on those of r²SCAN+rVV10. A film is a bulk cell, strained from its own composition's stress-free polar phase. The nearest checks against measurements follow, for r²SCAN+rVV10. The polarisation by the tetragonal route, against spontaneous ones inferred from Y-doped HfO2 films: 12% off on 3 values (mark 20%). This met our marks. That polarisation, against √3 times the remanent one of (111) HfO2 films with Ce, Y or Zr: 2.1 times as large on 5 values (mark 20%); the changes are 46% off; 2 of 2 go the right way. This missed our marks. A remanent value counts only the part of a film that is polar and switches."], "members": [{"member": "Hf0.5Zr0.5O2", "r²SCAN+rVV10": 69.2, "r²SCAN": 71.2, "PBEsol": 68.9, "LDA": 67.4}, {"member": "HfO2", "r²SCAN+rVV10": 69.9, "r²SCAN": 71.7, "PBEsol": 69.4, "LDA": 67.8}, {"member": "ZrO2", "r²SCAN+rVV10": 69.2, "r²SCAN": 71.5, "PBEsol": 68.8, "LDA": 67.2}], "agreement": {"margin": 0.3, "all methods": {"on_each_member's_sign": {"agree": 3, "disagree": 0}, "on_each_pair's_order": {"agree": 1, "disagree": 0, "too_close_to_tell": 2}}, "r²SCAN against r²SCAN+rVV10": {"on_each_member's_sign": {"agree": 3, "disagree": 0}, "on_each_pair's_order": {"agree": 1, "disagree": 0, "too_close_to_tell": 2}, "mean_difference": 2.03, "mean_absolute_difference_as_percent_of_the_mean_size": 2.9, "mean_absolute_difference_in_changes_between_members_as_percent_of_their_mean_size": 71.4}, "PBEsol against r²SCAN+rVV10": {"on_each_member's_sign": {"agree": 3, "disagree": 0}, "on_each_pair's_order": {"agree": 2, "disagree": 0, "too_close_to_tell": 1}, "mean_difference": -0.4, "mean_absolute_difference_as_percent_of_the_mean_size": 0.6, "mean_absolute_difference_in_changes_between_members_as_percent_of_their_mean_size": 28.6}, "LDA against r²SCAN+rVV10": {"on_each_member's_sign": {"agree": 3, "disagree": 0}, "on_each_pair's_order": {"agree": 2, "disagree": 0, "too_close_to_tell": 1}, "mean_difference": -1.97, "mean_absolute_difference_as_percent_of_the_mean_size": 2.8, "mean_absolute_difference_in_changes_between_members_as_percent_of_their_mean_size": 42.9}}}]}